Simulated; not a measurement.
{"formula": "EuS", "space_group": "Fm-3m", "property": "an error bar on a formation energy", "method": {"name": "BEEF-vdW's ensemble, starting from the crystal as relaxed in r²SCAN+rVV10", "program": "VASP 6.6.1", "settings": {"compare": "elements"}, "run_in": "BEEF-vdW", "as_run": ["Energies in BEEF-vdW, by VASP. Each spread is one standard deviation over its ensemble of functionals, with the structures and densities held.", "The crystal was relaxed again in BEEF-vdW, from its ground state's magnetic order, and its volume grew by 6.0%."], "by_quantity": ["formation energy: BEEF-vdW, with its ensemble's spread"], "in_general": "The crystal, its elements and competing phases are relaxed in BEEF-vdW, a trained functional with an ensemble of variants (Wellendorff et al., 2012). Of our 124 nonmagnetic compounds, 65% had a measured enthalpy within one spread. BEEF-vdW's formation enthalpies were 0.18 eV per atom too shallow for insulators, 0.12 for carbides, nitrides and borides, and about right for intermetallics. The spread misses errors that all variants share, as in NiO. VASP gives the energies, their parts, forces and stresses, and ASE makes the ensemble's members from the parts. Our own scripts step the structures to their minima, take differences between phases, and work out the members' spread and shares.", "caveats": ["The ground state's runs didn't search the filling of the open d or f shell, so a state of lower energy, perhaps with a gap, may have been missed."]}, "notes": ["Energies in BEEF-vdW, by VASP. Each spread is one standard deviation over its ensemble of functionals, with the structures and densities held.", "It wasn't set against any competing phase.", "All the ensemble's functionals are GGAs, so its spread leaves out what a U or exact exchange would do to d or f electrons with moments. Our 124 test compounds had no moments."], "values": {"formation_energy_in_BEEF-vdW_in_eV_per_atom": -2.202, "spread_of_the_formation_energy_over_BEEF-vdW's_ensemble_in_eV_per_atom": 0.182}, "structure": {"cell": {"a": 5.835}, "sites": [["Eu", "4a", 0, 0, 0], ["S", "4b", 0.5, 0.5, 0.5]], "relaxed_in": "r²SCAN+rVV10", "starting_structure": "a measured one from the Crystallography Open Database"}, "notes_on_the_results": {"notes": ["The crystal was relaxed again in BEEF-vdW, from its ground state's magnetic order, and its volume grew by 6.0%.", "Formation energy: −2.202 eV per atom, with a spread of 0.182, from distorted bcc Eu (space group Cmme, antiferromagnetic in BEEF-vdW) and orthorhombic S₈ (space group Fddd)."], "on_the_method": {"uncertainty_of_the_calculation": {"formation energy": "0.18 eV per atom"}}}, "run_times": {"this_calculation": ["VASP, BEEF-vdW single point (2 atoms, 5×5×5 k-mesh, spin-polarised, light settings): 26 s on 16 vCPUs (Intel Xeon).", "The learned potential PET-OMat, finite-difference Hessian to precondition DFT's relaxation, 2 runs (2 atoms): 6 to 10 s each on 4 vCPUs (AMD EPYC).", "VASP, BEEF-vdW relaxation, 2 runs (2 atoms, spin-polarised): 2.1 min (1,024 k-points, 4 steps) and 2.8 min (13×13×13 k-mesh, 3 steps) on 16 vCPUs.", "VASP, BEEF-vdW single point with its error ensemble, 2 runs (spin-polarised): 72 s (2 atoms, 13×13×13 k-mesh) and 6.0 min (4 atoms, 576 k-points) on 16 vCPUs.", "VASP, BEEF-vdW single point with its error ensemble (32 atoms, 32 k-points): 2.8 min on 32 vCPUs (AMD EPYC).", "Together these used 4.8 vCPU-hours."]}}